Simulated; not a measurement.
{"formula": "EuAg4In8", "space_group": "I4/mmm", "property": "electric field gradients and quadrupole couplings", "method": {"name": "r²SCAN", "program": "dft", "known_error": "In our tests on 74 crystals, none a known magnet or with a U, 83 quadrupole couplings lay typically 10% from the measured ones, but small ones can be far off, and in four salts with nearly degenerate d orbitals Fe's Mössbauer splittings were mostly 1.6 to 3 times too large."}, "notes": ["The gradients are for atoms at rest. Vzz is the tensor's principal value of largest size. A coupling is the size of eQVzz/h, for the isotope's tabulated quadrupole moment Q (Stone, IAEA, INDC(NDS)-0833, 2021). A site's number counts its element's sites in the structure's order.", "Spin–orbit coupling is left out, which can move the gradients at and beside Eu and In. In our tests it moved some heavy elements' by next to nothing, and Bi's in Bi₂Se₃ by over half.", "The gradients are those of the magnetic state, whose order, uneven filling of the orbitals or slight distortion can give a site a gradient or an asymmetry that the structure's symmetry forbids. Where it makes a site's atoms differ, the largest is given. An NQR line leaves out the hyperfine field of that order, which would split it.", "The remaining notes are on the crystal's structure and ground state.", "r²SCAN puts Eu's filled 4f levels too high, which narrows the gap of a compound of divalent Eu or closes it, and its volume can be 5% too small.", "r²SCAN can choose the wrong magnetic order in a metal."], "caution": "Some of these results are doubtful; see the notes after them.", "values": {"sites": {"Eu": {"Vzz_1e21_V_per_m2": null}, "Ag": {"Vzz_1e21_V_per_m2": -1.75, "asymmetry": 0.37}, "In1": {"Vzz_1e21_V_per_m2": 7.13, "asymmetry": 0.48, "Vzz_axis": "along c", "isotope": "115In", "quadrupole_coupling_size_MHz": 133, "highest_NQR_line_MHz": 21.8}, "In2": {"Vzz_1e21_V_per_m2": 6.07, "asymmetry": 0.18, "Vzz_axis": "at right angles to c", "isotope": "115In", "quadrupole_coupling_size_MHz": 113, "highest_NQR_line_MHz": 18.8}}}, "structure": {"cell": {"a": 10.027, "c": 5.876}, "sites": [["Eu", "2a", 0, 0, 0], ["Ag", "8f", 0.25, 0.25, 0.25], ["In", "8i", 0.3459, 0, 0], ["In", "8j", 0.2846, 0.5, 0]], "relaxed_in": "r²SCAN", "starting_structure": "a measured one from the Crystallography Open Database"}, "ground_state": {"method": "r²SCAN", "program": "dft", "energy_above_hull_meV_per_atom": 27, "magnetic_order": "antiferromagnetic"}, "notes_on_the_results": {"notes": ["In 10²¹ V/m², Vzz comes out as +0.58 (asymmetry 0.00) at Eu. That isn't given as a value, since it changes much with the k-points.", "At In1, a coarser mesh of k-points changes the gradient by 6%.", "By Löwdin's projections, In1's p orbital along the axis of Vzz holds 0.59 electrons, and the two across it 0.74 each on average; In2's p orbital along the axis of Vzz holds 0.63 electrons, and the two across it 0.78 each on average. These counts move charge from anions to cations, so they compare only between sites with like neighbours, and to about 0.03 electron. In our tests an imbalance of under 0.2 electron followed the gradient poorly.", "At Ag, a coarser mesh of k-points may change the gradient by up to a quarter, or by 0.04 × 10²¹ V/m² where it is small.", "The remaining notes are on the crystal's structure and ground state.", "Its volume ends 7% larger than in the measured structure from which it began, which is beyond the usual error."]}, "run_times": {"this_property": ["r²SCAN single point with electric field gradients, 2 runs (26 atoms, spin-polarised): 61 s (80 k-points) and 2.2 min (225 k-points) on 16 vCPUs (AMD EPYC).", "r²SCAN single point (26 atoms, 160 k-points, spin-polarised): 2.8 min on 16 vCPUs (AMD EPYC).", "Together these used 97 vCPU-minutes."]}}